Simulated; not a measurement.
{"formula": "CsAuSe3", "space_group": "C2/c", "property": "electronic permittivity and Born charges", "method": {"name": "HSE06 perturbation theory, with the ions held, on the structure from r²SCAN+rVV10", "program": "dft", "known_error": "In our tests of HSE06 on 19 crystals without moments, the electronic permittivity was typically 2% from the measured one, and at worst 35% too low."}, "notes": ["The indices and the reflectance, at normal incidence, hold well below the gap and above the vibrations, and the polarisability is by Clausius and Mossotti's relation. A single permittivity is a mean over directions, and the single index and the reflectance follow from the mean electronic permittivity. The principal indices are listed lowest first, and the birefringence is their spread.", "Tensors have x along a and y in the plane of a and b, and a Born tensor is that of the atom at its site's listed position, with a row for each direction of the field. An element's sites are numbered in the structure's order.", "The structure's stability wasn't tested in HSE06.", "The values leave out spin–orbit coupling.", "The remaining notes are on the crystal's structure and ground state.", "The gap in r²SCAN+rVV10 is typically 20 to 30% too narrow, by our tests."], "caution": "Some of these results are doubtful; see the notes after them.", "values": {"electronic_permittivity": 6.1, "refractive_index": 2.47, "principal_refractive_indices": [2.324, 2.331, 2.73], "birefringence": 0.407, "reflectance_below_the_gap": 0.179, "electronic_polarisability_Å3_per_formula_unit": 23.3, "electronic_permittivity_tensor": [[6.75, 0, 0.97], [0, 5.43, 0], [0.97, 0, 6.1]], "born_charges_e": [{"site": "Cs", "mean": 1.49, "tensor": [[1.55, 0, -0.15], [0, 1.5, 0], [-0.13, 0, 1.43]]}, {"site": "Au", "mean": 0.08, "tensor": [[0.79, 0, -0.85], [0, -0.43, 0], [-0.29, 0, -0.12]]}, {"site": "Se1", "mean": -0.03, "tensor": [[-0.28, 0, 0.84], [0, -0.11, 0], [0.35, 0, 0.3]]}, {"site": "Se2", "mean": -0.77, "tensor": [[-1.03, 0.06, 0.08], [-0.01, -0.48, -0.49], [0.04, -0.3, -0.8]]}]}, "structure": {"cell": {"a": 6.519, "b": 13.524, "c": 7.576, "beta": 111.72}, "sites": [["Cs", "4e", 0, 0.1518, 0.25], ["Au", "4e", 0, 0.4259, 0.25], ["Se", "4e", 0, 0.8035, 0.25], ["Se", "8f", 0.2181, 0.4133, 0.0526]], "relaxed_in": "r²SCAN+rVV10", "starting_structure": "a measured one from the Crystallography Open Database"}, "ground_state": {"method": "r²SCAN+rVV10", "program": "dft", "energy_above_hull_meV_per_atom": 7, "magnetic_order": "none"}, "notes_on_the_results": {"notes": ["Those differ slightly, which adds to the error of any difference between the runs, and can by itself fail a check.", "The field's k-mesh was a little too coarse. So HSE06's response is corrected by two thirds of the change that r²SCAN shows from that mesh to a converged one, since HSE06's electronic permittivity changed by about that share in our tests. Uncorrected, the mean electronic permittivity is 6.01.", "Where the gap without exact exchange is narrow or closed, as it is here, HSE06's electronic permittivity can be far off."]}, "run_times": {"this_property": ["HSE06 single point (10 atoms, 40 k-points): 22 s on 16 vCPUs (AMD EPYC).", "HSE06 DFPT permittivity and Born charges with their ground state (10 atoms, 40 k-points): 2.6 h on 32 vCPUs (AMD EPYC).", "r²SCAN DFPT permittivity and Born charges with their ground state (10 atoms, 40 k-points): 1.9 min on 16 vCPUs (AMD EPYC).", "r²SCAN DFPT permittivity and Born charges with their ground state (10 atoms, 80 k-points, further k-points of its own for the field's response): 64 s on 16 vCPUs (AMD EPYC).", "Together these used 85 vCPU-hours."]}}